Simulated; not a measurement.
{"formula": "ZnFeSnO4", "space_group": "Imma", "property": "surface energy and work function", "of": {"face": "(0 1 1)", "termination": "half a plane of Sn, with Zn at 0.56 Å beneath it as cut"}, "method": {"name": "r²SCAN on a slab", "program": "dft", "known_error": "In our r²SCAN tests on four faces of Fe and Ni, work functions were 0.25 to 1.0 eV too low, and Fe's mean surface energy matched measurement; other magnets' are untested."}, "notes": ["The slab was started in the crystal's magnetic order, and no other was tried at the face.", "The surface stress is rough: in our test on one face of a metal, it went from 0.8 to 1.9 N/m with the mesh and the thickness.", "The moments are sizes, for each element's outermost atoms, however deep those lie. Each is within a sphere whose radius is about 0.4 of its atom's shortest bond, so a change in that bond at the face changes the value by that alone.", "The cut leaves half of one plane on each side, and a face that ends in a whole plane can have very different values.", "The cut breaks 9.3 Sn–O (2.05 to 2.10 Å) and 6.2 Zn–O (1.99 Å) bonds per nm², for the two new faces together.", "The slab's atoms weren't shaken in DFT, so any distortion that orders the orbitals at the face may have been missed. In our tests with a U on six faces whose ions have a choice of orbitals, shaking lowered two surface energies, by 12 and 23%.", "The slab is bare and stoichiometric. A learned potential (PET-OMat) chose its cut and starting positions, from which r²SCAN relaxed it. A reconstruction may have been missed, and no other thickness was tried.", "The values leave out spin–orbit coupling.", "The remaining notes are on the crystal's structure and ground state.", "Without a U, r²SCAN can turn an insulating oxide or halide with moments into a metal.", "r²SCAN can give a metal moments that are too large, or that the real one lacks, and can choose the wrong order."], "caution": "Some of these results are doubtful; see the notes after them.", "structure": {"cell": {"a": 5.952, "b": 6.271, "c": 8.792}, "sites": [["Zn", "4e", 0, 0.25, 0.6409], ["Fe", "4c", 0.25, 0.25, 0.25], ["Sn", "4a", 0, 0, 0], ["O", "8h", 0, 0.0138, 0.2333], ["O", "8i", 0.2349, 0.25, 0.002]], "relaxed_in": "r²SCAN", "starting_structure": "a calculated one from the Alexandria database", "slab": {"atoms": 84, "thickness_A": 15.3, "surface_cell": {"a": 5.95, "b": 10.8, "gamma": 90.0}}}, "values": {"surface_energy_J_per_m2": 0.49, "work_function_eV": 3.53, "tensile_surface_stress_averaged_over_directions_N_per_m": -0.6, "outer_atoms_move_out_from_slab_middle_A": {"Sn": 0.18}, "moment_within_spheres_of_topmost_atoms_μB": {"Fe": 3.54}, "their_moment_within_spheres_in_the_crystal_μB": {"Fe": 3.45}}, "ground_state": {"method": "r²SCAN", "program": "dft", "energy_above_hull_meV_per_atom": 71, "magnetic_order": "antiferromagnetic"}, "notes_on_the_results": {"notes": ["In r²SCAN+U (U = 2.5 eV on Fe) the crystal has a gap of 0.46 eV. Here it's relaxed and cut without the U, which our slabs keep only for closed shells, or for magnets with a clear gap. The slab's d or f electrons may still have settled in other orbitals than the crystal's, which isn't checked directly.", "Another cut of this face gives 0.54 J/m², as the mean of its two sides."]}, "run_times": {"this_property": ["The learned potential PET-OMat, first guess at the structure, which DFT may not use (28 atoms): 15 s on 4 vCPUs (AMD EPYC).", "The learned potential PET-OMat, screening and relaxations of candidate slabs, 4 runs: from 80 s (at most 96 atoms, 1 face) to 5.5 min (at most 148 atoms, 5 faces) on 16 vCPUs (AMD EPYC), summing to 12 min.", "r²SCAN relaxation in a fixed cell, 5 runs (spin-polarised, cell with vacuum): from 4.6 min to 14 min (both of those: 84 atoms, 28 k-points, 6 steps) on 16 vCPUs (Intel Xeon), summing to 45 min.", "r²SCAN single point, 8 runs (spin-polarised): from 2.1 min (28 atoms, 756 k-points) to 14 min (84 atoms, 54 k-points, cell with vacuum) on 16 vCPUs, summing to 55 min.", "Together these used 30 vCPU-hours.", "These runs were for 5 cuts of its faces together."]}}